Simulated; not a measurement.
{"formula": "C3H10Cl5Hg2N", "space_group": "P-1", "property": "effective masses", "method": {"name": "r²SCAN+rVV10 without spin–orbit coupling or phonons, as the bare bands' conductivity masses, averaged over each edge's carriers at 300 K", "program": "The DFT code and BoltzTraP2 26.3.1"}, "notes": ["A carrier's mass is the harmonic mean over directions.", "The distance to the next band is the least at one k-point, among the states within 0.1 eV of the edge.", "Spin–orbit coupling on its heavy atoms can change the masses markedly.", "Coordinates of k are in the reciprocal axes of the conventional cell.", "The remaining notes are on the crystal's structure and ground state.", "In a crystal of molecules, the gap in r²SCAN+rVV10 was typically 35 to 45% narrower than by G₀W₀ in our tests."], "caution": "Some of these results are doubtful; see the notes after them.", "values": {"electron_mass_mₑ": 0.9, "electron_masses_by_direction_mₑ": {"at 21° from [111]": 0.82, "at 15° from [10−1]": 0.91, "at 8° from [1−11]": 0.97}, "electron_density_of_states_mass_mₑ": 0.86, "effective_density_of_conduction_states_at_300_K_per_cm3": 2e+19, "conduction_bottom_at": "Γ", "distance_to_the_next_conduction_band_eV": 0.5, "hole_mass_mₑ": 6.1, "hole_masses_by_direction_mₑ": {"at 11° from [111]": 4.0, "at 22° from a": 5.9, "at 10° from [1−11]": 15}, "hole_density_of_states_mass_mₑ": 6.7, "effective_density_of_valence_states_at_300_K_per_cm3": 4.4e+20, "valence_top_at": "zone-boundary point k = (−0.5, 0.5, 0.5)", "distance_to_the_next_valence_band_eV": 0.01}, "structure": {"cell": {"a": 6.063, "b": 9.892, "c": 10.626, "alpha": 94.87, "beta": 103.86, "gamma": 97.5}, "sites": [["N", "2i", 0.0671, 0.3495, 0.2172], ["H", "2i", 0.0467, 0.72, 0.7537], ["H", "2i", 0.0741, 0.7178, 0.9827], ["H", "2i", 0.0559, 0.4836, 0.7], ["H", "2i", 0.0808, 0.5528, 0.1728], ["H", "2i", 0.1422, 0.1901, 0.0977], ["H", "2i", 0.2011, 0.5458, 0.8663], ["H", "2i", 0.2218, 0.3593, 0.0604], ["H", "2i", 0.2629, 0.4058, 0.4113], ["H", "2i", 0.3531, 0.2713, 0.3222], ["H", "2i", 0.4107, 0.4444, 0.2888], ["Hg", "2i", 0.1834, 0.8658, 0.4252], ["Hg", "2i", 0.4298, 0.1064, 0.8417], ["C", "2i", 0.0355, 0.522, 0.7948], ["C", "2i", 0.0906, 0.2907, 0.0884], ["C", "2i", 0.2905, 0.3692, 0.3178], ["Cl", "2i", 0.0888, 0.9272, 0.2029], ["Cl", "2i", 0.1735, 0.6662, 0.5326], ["Cl", "2i", 0.3063, 0.1065, 0.5601], ["Cl", "2i", 0.4012, 0.8686, 0.8521], ["Cl", "2i", 0.4976, 0.3468, 0.871]], "relaxed_in": "r²SCAN+rVV10", "starting_structure": "a calculated one from the Materials Project"}, "ground_state": {"method": "r²SCAN+rVV10", "program": "dft", "energy_above_hull_meV_per_atom": 62, "magnetic_order": "none"}, "notes_on_the_results": {"notes": ["A check of the slopes at some points suggests that the interpolation makes the holes about 8% too heavy."], "on_the_method": {"known_error": "We have no test on crystals of molecules or on bands as narrow as its holes', whose masses depend strongly on the functional, and whose real carriers often hop as small polarons."}}, "run_times": {"this_property": ["r²SCAN+rVV10 single point with band energies, 6 runs (42 atoms, 20 k-points): from 10 s (bands at 1 k-point) to 70 s (bands at 320 k-points) on 16 vCPUs (Intel Xeon), summing to 4.2 min.", "BoltzTraP2, band interpolation and Boltzmann transport (42 atoms, 9 bands, 574 irreducible k-points): 6 s on 4 vCPUs (AMD EPYC).", "Together these used 68 vCPU-minutes."]}}